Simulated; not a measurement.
{"formula": "In3GaAs4", "space_group": "P-43m", "property": "self-trapping of a carrier as a small polaron", "of": {"carrier": "electron"}, "method": {"name": "r²SCAN+rVV10 supercell at one k-point, searched from several distortions in PBEsol, with the carrier's self-interaction avoided by taking its energy from an orbital of the distorted, neutral cell and its forces from a run with a twentieth of it", "program": "VASP 6.6.1, with our DFT code for the permittivities", "known_error": "In 34 cases in oxides and halides, of which only three were free holes, it agreed with measurement on whether a carrier traps itself."}, "notes": ["A starting distortion around a single atom was calculated for In and Ga, and for no other element."], "caution": "The crystal's structure or ground state is in some doubt; see the notes after the results.", "values": {"trapping_energy_eV": 0.0}, "structure": {"cell": {"a": 5.973}, "sites": [["In", "3c", 0, 0.5, 0.5], ["Ga", "1a", 0, 0, 0], ["As", "4e", 0.2395, 0.2395, 0.2395]], "relaxed_in": "r²SCAN+rVV10", "starting_structure": "an ordered model of a disordered alloy, made by putting other elements into a structure from the Materials Project or the Crystallography Open Database and relaxing it with the learned potential PET-OMat"}, "ground_state": {"method": "r²SCAN+rVV10", "program": "our DFT code", "energy_above_hull_meV_per_atom": 15, "magnetic_order": "none"}, "notes_on_the_results": {"notes": ["The supercell has 48 atoms, and its images lie 10.3 Å apart. In that cell, at one mean-value k-point, away from Γ, VASP relaxed three starting distortions with PBEsol, in which none bound the electron, and then the likeliest of them with r²SCAN+rVV10. In r²SCAN+rVV10, at that k-point, the undistorted cell's lowest empty orbital is 41% on Ga, 41% on As and 18% on In, counting only what lies within spheres about the atoms, which would miss much of it if it is s-like.", "No self-trapped electron was found. From the likeliest starting structure it spread too far to count as localised in both functionals, even when the forces that it exerts on the atoms were artificially increased. So the trapping energy is given as 0. A large polaron, wider than the cell, isn't ruled out.", "The remaining notes are on the crystal's structure and ground state.", "In r²SCAN+rVV10, a gap as narrow as this crystal's is often half the real one, or less."]}, "run_times": {"this_property": ["Our DFT code, r²SCAN single point, 2 runs (8 atoms): 9 s (54 k-points) and 15 s (256 k-points) on 4 vCPUs (Intel Xeon).", "Our DFT code, r²SCAN single point with band energies, 3 runs (8 atoms, 108 k-points): from 10 s (bands at 3 k-points) to 16 s (bands at 51 k-points) on 4 vCPUs, summing to 38 s.", "Our DFT code, r²SCAN DFPT permittivity and Born charges with their ground state (8 atoms, 54 k-points): 3.3 min on 4 vCPUs (Intel Xeon).", "Our DFT code, r²SCAN DFPT Γ-point phonons with their ground state (8 atoms, 54 k-points): 17 min on 4 vCPUs (Intel Xeon)."]}}